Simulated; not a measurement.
{"step": "Ir(acac)2* → Ir(CH3C(O)CHC(CH2)O)(acac)* + H*", "abbreviations": {"acac": "acetylacetonate, C5H7O2"}, "face": "IrSi(011)", "about": "Part of a network of reactions for the thermal atomic layer deposition of IrSi on itself. The slab was cut from the crystal at rev-vdW-DF2's lattice (a = 5.556, b = 3.295, c = 6.265 Å), and is 7.4 Å thick, with its lowest 50% of atoms held and Si outermost. In rev-vdW-DF2 it had the lowest surface energy, by only 1 to 3%, of 38 endings of 9 low-index faces that aren't polar, each in its smallest cell, at chemical potentials midway between those of the film's equilibria with its two neighbouring solids. In rev-vdW-DF2's tests of this slab with Cl, CO and an adatom, a finer k-mesh than the energies' moved an energy of adsorption by up to 0.03 eV (1.6%), and more held layers by 0.07 eV (4.1%), where the percentages are of those energies' mean size.", "method": "Plane-wave PAW DFT in our DFT code. rev-vdW-DF2 made the structures and vibrations, from starts that learned potentials proposed, and r²SCAN+rVV10, optB88-vdW and RPBE are single points on those structures. optB88-vdW is close kin to rev-vdW-DF2, so their agreement shows little, and RPBE has no dispersion, so it binds large fragments too weakly. A star marks what is adsorbed. Each fragment is alone in its cell on a clean face, where a film that grows is crowded and rough. Energies are electronic, with no zero-point energy unless they say so. The slab is Ir48Si48, with its lowest 48 atoms held, in a cell of 1.57 nm² by 25 Å, with a dipole correction. Its k-mesh is 2×2 shifted for structures and 2×2 shifted for energies, which are extrapolated from a Gaussian smearing of 0.2 eV. Each energy had a search for lower electronic states. rev-vdW-DF2's also tested for a magnet, and the other methods have spin only where it found one. Wavenumbers are with the slab held still, so by the reduced mass the stretch of a bond to one of its atoms is too low, by up to about half where that atom is much the lighter. Reactants and products are each at their lowest found, and apart, from runs that aren't among those timed here. Atoms count as bonded within 1.22 times the sum of their covalent radii plus 0.1 Å, and hollows of different stacking aren't told apart.", "search": "The learned potential PET-MAD began 18 scans and 40 guesses with the bonds half made, and refined the lowest, which it also tried at 24 other places. Another learned potential climbed from 32 copies of the lowest tops. DFT tried 2 of the lowest paths, and a lower one may exist. Moves between sites and conformers are taken to be faster than the step. One calculator jumped between all these structures, which is the likely cause of any warning on its trajectory's energy.", "known_errors": ["Against 15 barriers of small molecules on Ru, Rh, Ir and NiAl, derived from measurements (three are those of functionals that match molecular beams, one of them RPBE), the mean absolute error was 0.41 eV (46% of the mean size) in rev-vdW-DF2, 0.50 (55%) in r²SCAN+rVV10, 0.35 (39%) in optB88-vdW and 0.16 (18%) in RPBE. On average rev-vdW-DF2 put the 7 from the gas 0.56 eV (77%) too low, the 5 splittings on the surface 0.29 eV (31%) too low and the 3 recombinations 0.28 eV (22%) too high. In rev-vdW-DF2, 29 differences between them of over 0.2 eV (0.87 on average) were 58% off, and 86% had the right sign. So rev-vdW-DF2 missed our pass mark (0.2 eV and 25%, with differences under 50% off and 85% right in sign). RPBE met it. Trends between faces are barely tested. No measured case had a halogen, a precursor or a large ligand, or was on Mo or a silicide.", "In all 26 whole reactions that were checked against tabulated enthalpies (of metal halides, carbonyls and RuO₄), all four methods put the way from the gaseous precursor to the film too far uphill, by a mean 1.6 to 1.9 eV a molecule (47% to 57% of the mean size). Their spread doesn't show this error, and how it's shared among the steps is unknown.", "A random 162 steps were searched again on PET-MAD alone, about three times as hard and from another seed. In rev-vdW-DF2 its top was over 0.1 eV lower (about 14% of a typical barrier) in 24, and that much higher in 11. Only 10 of the lower ones were converged saddles that lead to the products, and those were at most 0.5 eV lower.", "As a test of the program alone, VASP made r²SCAN+rVV10 single points on the same structures for 1099 steps of smaller fragments without spin. Its barriers differed from our DFT code's by a mean 0.004 eV (0.6% of their mean size), and by at most 0.03."], "outcome": "The top is a saddle that was converged on DFT's forces, with a negative curvature along its mode. DFT relaxations from its two sides gave the structures before and after it. Those could stop at 0.05 eV/Å, so either may be a shelf and no true minimum.", "top_above_the_reactants_eV": {"rev-vdW-DF2": 0.54, "r²SCAN+rVV10": 0.52, "optB88-vdW": 0.65, "RPBE": 0.75, "range": "0.23 eV, 37% of their mean size (0.13 eV without RPBE)"}, "reaction_energy_eV": {"rev-vdW-DF2": -0.1, "r²SCAN+rVV10": -0.34, "optB88-vdW": 0.15, "RPBE": 0.5, "range": "0.84 eV, 308% of their mean size (0.49 eV without RPBE)", "signs": "differ"}, "rates": {"about": "By transition-state theory, at kT/h over the highest in free energy of the top and the two sides, with no tunnelling, diffusion or count of equivalent paths. Where two fragments meet, a constant is per site, and is to be multiplied by both coverages. The adsorbate's atoms vibrate harmonically on a rigid slab, with imaginary modes and those under 50 cm⁻¹ raised to that, which understates the entropy of what is loosely bound.", "°C": [200, 300, 400], "forward": {"rev-vdW-DF2_zero_point_change_to_the_top_eV": -0.16, "rev-vdW-DF2_prefactor_over_the_top_at_300_°C_per_s": "4.8e+11", "log10_rate_constant_per_s": {"rev-vdW-DF2": [7.6, 8.3, 8.8], "r²SCAN+rVV10": [7.8, 8.5, 9.0], "optB88-vdW": [6.4, 7.3, 8.0], "RPBE": [5.3, 6.4, 7.2], "range": [2.5, 2.1, 1.8], "range_without_RPBE": [1.4, 1.2, 1.0]}}, "backward": {"rev-vdW-DF2_zero_point_change_to_the_top_eV": -0.03, "rev-vdW-DF2_prefactor_over_the_top_at_300_°C_per_s": "1.1e+14", "log10_rate_constant_per_s": {"rev-vdW-DF2": [7.5, 8.7, 9.6], "r²SCAN+rVV10": [5.2, 6.8, 7.9], "optB88-vdW": [8.9, 9.9, 10.5], "RPBE": [11.6, 12.1, 12.4], "range": [6.4, 5.3, 4.5], "range_without_RPBE": [3.7, 3.1, 2.6]}}}, "in_rev-vdW-DF2": {"apart": {"Ir(acac)2*": "Ir to 4 Ir and 2 Si; O to 1 Si (×2)", "Ir(CH3C(O)CHC(CH2)O)(acac)*": "Ir to 4 Ir and 2 Si; C to 1 Si (×2); O to 1 Si (×2); C to 1 Ir and 1 Si", "H*": "H to 1 Ir"}, "along_the_path": {"before": {"eV_against_the_top_on_the_structures_mesh": -0.53, "parting_C25–H28_Å": 1.11, "bonded": "Ir to 4 Ir and 2 Si; O to 1 Si (×2)"}, "top": {"eV_against_the_top_on_the_structures_mesh": 0.0, "parting_C25–H28_Å": 1.44, "bonded": "Ir to 4 Ir and 2 Si; O to 1 Si (×2); C to 1 Si; H to 1 Ir"}, "after": {"eV_against_the_top_on_the_structures_mesh": -0.33, "parting_C25–H28_Å": 2.58, "bonded": "Ir to 4 Ir and 2 Si; O to 1 Si (×2); C to 1 Si; H to 1 Ir"}}, "at_the_top": {"bonds_to_the_slab_Å": {"Ir1–Si(s)": [2.25, 2.48], "Ir1–Ir(s)": [2.69, 2.81, 2.85, 2.96], "O7–Si(s)": [1.72], "C22–Si(s)": [2.21], "H28–Ir(s)": [1.82], "O29–Si(s)": [1.75]}, "own_bonds_Å": {"C2–C6": 1.49, "C6–O7": 1.32, "C6–C8": 1.38, "C8–C10": 1.43, "C10–C11": 1.5, "Ir1–O15": 2.08, "C10–O15": 1.27, "C16–C20": 1.5, "Ir1–O21": 2.18, "C20–O21": 1.25, "C20–C22": 1.47, "C22–C24": 1.46, "C24–C25": 1.4, "C24–O29": 1.34}, "bader_charge_e": -2.03, "bader_charges_e": {"Ir1": -0.23, "C2": 0.01, "C6": 0.66, "O7": -1.35, "C8": -0.02, "C10": 0.81, "C11": -0.0, "O15": -1.07, "C16": -0.01, "C20": 0.88, "O21": -1.12, "C22": -0.32, "C24": 0.62, "C25": -0.08, "O29": -1.31}, "work_function_eV": {"clean": 4.95, "with_it": 3.93}, "d_band_centre_of_the_bonded_atoms_when_clean_eV": -2.1, "largest_move_of_a_slab_atom_Å": 0.34, "wavenumbers_cm-1": "707i 55 59 78 81 95 99 108 110 121 134 136 138 144 153 171 186 188 202 220 240 265 309 344 360 370 389 457 483 490 516 518 563 580 610 634 644 666 789 815 905 926 931 938 950 988 990 990 998 1000 1007 1015 1050 1092 1158 1181 1238 1275 1297 1329 1334 1340 1355 1387 1399 1402 1407 1414 1418 1429 1487 1500 1541 1565 2854 2881 2916 2983 2989 2994 3013 3033 3043 3046 3058 3107 3124", "structure_Å": "Ir1 0.00 0.00 0.83; C2 -1.01 -5.73 3.14; H3 -1.58 -6.15 2.29; H4 -0.11 -6.34 3.25; H5 -1.63 -5.78 4.04; C6 -0.64 -4.32 2.80; O7 0.29 -4.16 1.88; C8 -1.27 -3.25 3.39; H9 -2.03 -3.48 4.15; C10 -1.15 -1.88 3.00; C11 -2.17 -0.89 3.46; H12 -2.94 -0.78 2.68; H13 -1.70 0.10 3.60; H14 -2.66 -1.21 4.39; O15 -0.20 -1.52 2.23; C16 2.43 2.96 2.96; H17 1.44 3.25 3.31; H18 3.19 3.12 3.74; H19 2.70 3.60 2.10; C20 2.42 1.54 2.46; O21 1.31 1.01 2.25; C22 3.74 0.93 2.21; H23 4.53 1.48 2.73; C24 3.99 -0.51 2.26; C25 5.31 -0.97 2.28; H26 6.11 -0.30 2.62; H27 5.49 -2.04 2.38; H28 5.39 -0.89 0.84; O29 3.06 -1.40 1.86; Si(s) 0.02 -0.07 -1.64; Ir(s) 0.77 -2.27 -0.90; Ir(s) 0.24 2.26 -0.89; Ir(s) 2.29 0.30 -0.77; Ir(s) -1.83 -1.29 -0.67; Si(s) -1.81 1.23 0.28; Si(s) 0.46 -4.48 0.20; Si(s) 4.21 1.44 0.11; Ir(s) 4.93 -0.72 -0.90; Si(s) 2.97 -1.86 0.17"}}, "run_times": ["a search for a fragment's poses with the learned potential PET-MAD (125 atoms): 1,557 s on 16 vCPUs (AMD EPYC).", "a search for a step's saddles with the learned potential PET-MAD (125 atoms): 1,465 s on 16 vCPUs (AMD EPYC).", "rev-vdW-DF2 search for a saddle and its ends in our DFT code, with the learned potential PET-MAD choosing the steps (125 atoms): 1,096 s on 16 vCPUs (AMD EPYC).", "rev-vdW-DF2 relaxation of a slab in our DFT code (96 atoms): 55 s on 16 vCPUs (AMD EPYC).", "rev-vdW-DF2 single point on a slab in our DFT code, with a search for lower electronic states, 3 runs (96 to 125 atoms): 29 to 1,482 s each on 16 vCPUs (AMD EPYC, Intel Xeon).", "r²SCAN+rVV10 single point on a slab in our DFT code, with a search for lower electronic states, 2 runs (96 to 125 atoms): 116 to 412 s each on 16 vCPUs (AMD EPYC, Intel Xeon).", "optB88-vdW single point on a slab in our DFT code, with a search for lower electronic states, 2 runs (96 to 125 atoms): 31 to 241 s each on 16 vCPUs (AMD EPYC, Intel Xeon).", "RPBE single point on a slab in our DFT code, with a search for lower electronic states, 2 runs (96 to 125 atoms): 21 to 42 s each on 16 vCPUs (AMD EPYC).", "searches for saddles and their ends with a learned potential, and not DFT (125 atoms): 11 s on one shared H100.", "rev-vdW-DF2 force constants of an adsorbate by finite differences in our DFT code, 5 runs (125 atoms): 650 to 2,053 s each on 16 vCPUs (AMD EPYC, Intel Xeon)."]}